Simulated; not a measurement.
{"formula": "C14H6AgN7O3", "space_group": "Cm", "property": "effective masses", "method": {"name": "r²SCAN+rVV10 without spin–orbit coupling or phonons, as the bare bands' conductivity masses, averaged over each edge's carriers at 300 K", "program": "The DFT code and BoltzTraP2 26.3.1"}, "notes": ["A carrier's mass is the harmonic mean over directions.", "The distance to the next band is the least at one k-point, among the states within 0.1 eV of the edge.", "Values are capped at 50 mₑ. A heavier mass is only rough, and the interpolation's noise can make it far too light.", "Coordinates of k are in the reciprocal axes of the conventional cell.", "The remaining notes are on the crystal's structure and ground state.", "r²SCAN+rVV10 puts Cu's and Ag's filled d levels too high, so such a compound's gap is typically 0.6 to 1.1 eV too narrow, and can close."], "caution": "Some of these results are doubtful; see the notes after them.", "structure": {"cell": {"a": 7.266, "b": 24.226, "c": 5.238, "beta": 127.97}, "sites": [["Ag", "2a", 0.0185, 0, -0.0064], ["C", "4b", 0.0738, 0.1332, 0.6263], ["C", "4b", 0.1106, 0.0889, 0.4927], ["C", "4b", 0.2311, 0.1426, 0.9651], ["C", "4b", 0.2347, 0.3433, 0.0882], ["C", "4b", 0.2828, 0.3892, 0.9803], ["C", "4b", 0.3379, 0.2865, 0.5468], ["C", "4b", 0.3812, 0.3319, 0.4183], ["O", "2a", 0.3621, 0, 0.0304], ["O", "2a", 0.5057, 0, 0.5379], ["O", "2a", 0.7374, 0, 0.4057], ["N", "2a", 0.5358, 0, 0.3277], ["N", "4b", 0.3043, 0.2507, 0.659], ["N", "4b", 0.3605, 0.1495, 0.2419], ["N", "4b", 0.4667, 0.4221, 0.1768], ["H", "4b", 0.0866, 0.3172, 0.919], ["H", "4b", 0.1692, 0.3998, 0.7254], ["H", "4b", 0.2589, 0.0616, 0.6458]], "relaxed_in": "r²SCAN+rVV10", "starting_structure": "a measured one from the Crystallography Open Database"}, "values": {"electron_mass_mₑ": 4.2, "electron_masses_by_direction_mₑ": {"at 14° from [101]": 1.8, "at 9° from [10−1]": 9.0, "along b": 25}, "electron_density_of_states_mass_mₑ": 6.6, "effective_density_of_conduction_states_at_300_K_per_cm3": 4.2e+20, "conduction_bottom_at": "near k = (0.37, 0.04, 0.06)", "distance_to_the_next_conduction_band_eV": 0.0, "hole_mass_mₑ": 2.5, "hole_masses_by_direction_mₑ": {"at 7° from the normal to the bc plane": 0.84, "at 7° from c": "over 50", "along b": "over 50"}, "hole_density_of_states_mass_mₑ": 8.6, "effective_density_of_valence_states_at_300_K_per_cm3": 6.3e+20, "valence_top_at": "Γ", "distance_to_the_next_valence_band_eV": 0.37}, "ground_state": {"method": "r²SCAN+rVV10", "program": "dft", "energy_above_hull_meV_per_atom": 475, "magnetic_order": "none"}, "notes_on_the_results": {"notes": ["Holes, whose edge lies at Γ: 0.84 mₑ at 7° from the normal to the bc plane, 360 at 7° from c and 84000 along b, with a harmonic mean of 2.50. Their density-of-states mass, with all bands and valleys, is 8.56 mₑ. At the edge's own wavevector, the next band lies 0.54 eV lower. Among the states within 0.1 eV of the edge, that vertical distance falls to about 0.37 eV.", "With spin–orbit coupling the valence top is at a point near k = (0.19, 0.03, −0.19), so the holes' masses may differ from these.", "The gap of these bands, 1.58 eV, is well under HSE06's with spin–orbit coupling, 2.80, so their edges may be other states than the real ones, or have other shapes.", "The remaining notes are on the crystal's structure and ground state.", "Its volume ends 5% smaller than in the measured structure from which it began. The calculation leaves out thermal and zero-point expansion."], "on_the_method": {"known_error": "We have no test on bands as narrow as its electrons', whose masses depend strongly on the functional, and whose real carriers often hop as small polarons."}}, "run_times": {"this_property": ["r²SCAN+rVV10 single point with band energies, 6 runs (31 atoms, 30 k-points): from 11 s (bands at 2 k-points) to 64 s (bands at 320 k-points) on 16 vCPUs (AMD EPYC), summing to 3.8 min.", "BoltzTraP2, band interpolation and Boltzmann transport (31 atoms, 4 bands, 568 irreducible k-points): 7 s on 4 vCPUs (Intel Xeon).", "Together these used 61 vCPU-minutes."]}}